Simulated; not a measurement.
{"formula": "Sc2Rh5GeB2", "space_group": "P4/mbm", "property": "plasma frequency and Fermi velocity", "method": {"name": "r²SCAN", "program": "The DFT code and BoltzTraP2 26.3.1", "known_error": "In our tests on 28 metals, its plasma frequencies missed the measured ones by 13% in the median and were mostly too high, most of all in the magnets Fe and FeSn, at 1.7 and 2.6 times the measured."}, "notes": ["BoltzTraP2 interpolated the bands from 539 irreducible k-points. The sums over the Fermi surface are at 300 K, without spin–orbit coupling. The plasma frequency is Drude's, unscreened. All electrons are taken to have one mean free path λ, which isn't calculated. Correlations that make electrons heavier are left out."], "values": {"plasma_frequency_eV": 2.93, "rms_fermi_velocity_1e5_m_per_s": 4.77, "resistivity_times_mean_free_path_1e-16_ohm_m2": 28.4, "lowest_plasma_frequency_eV": 1.55, "highest_plasma_frequency_eV": 4.57, "resistivity_times_mean_free_path_along_best_axis_1e-16_ohm_m2": 11.9, "resistivity_times_mean_free_path_along_worst_axis_1e-16_ohm_m2": 93.6}, "structure": {"cell": {"a": 9.141, "c": 3.144}, "sites": [["Sc", "4g", 0.1742, 0.6742, 0], ["Rh", "2c", 0, 0.5, 0.5], ["Rh", "8j", 0.0717, 0.2152, 0.5], ["Ge", "2a", 0, 0, 0], ["B", "4g", 0.3761, 0.8761, 0]], "relaxed_in": "r²SCAN", "starting_structure": "a calculated one from the Materials Cloud three-dimensional crystals database, as copied in the data set Massive Atomic Diversity"}, "ground_state": {"method": "r²SCAN", "program": "dft", "energy_above_hull_meV_per_atom": 0, "magnetic_order": "none"}, "notes_on_the_results": {"notes": ["The plasma frequency is 1.55 eV in the ab plane and 4.57 along c, with a root mean square of 2.93.", "The resistivity times λ is 93.6 × 10⁻¹⁶ Ω m² in the ab plane and 11.9 along c, with a harmonic mean of 28.4."]}, "run_times": {"this_property": ["r²SCAN single point with band energies, 7 runs (20 atoms, 162 k-points): from 9 s (bands at 45 k-points) to 30 s (bands at 539 k-points) on 16 vCPUs (AMD EPYC), summing to 2.4 min.", "BoltzTraP2, band interpolation and Boltzmann transport, 4 runs (20 atoms): from 3 s (11 bands, 96 irreducible k-points) to 5 s (11 bands, 539 irreducible k-points) on 4 vCPUs (Intel Xeon), summing to 15 s.", "Together these used 40 vCPU-minutes."]}}